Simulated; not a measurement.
{"formula": "GaPSeS3", "space_group": "P1", "property": "electronic permittivity and Born charges", "method": {"name": "HSE06 perturbation theory, with the ions held, on the structure from r²SCAN", "program": "dft", "known_error": "In our tests of HSE06 on 19 crystals without moments, the electronic permittivity was typically 2% from the measured one, and at worst 35% too low."}, "notes": ["The indices and the reflectance, at normal incidence, hold well below the gap and above the vibrations, and the polarisability is by Clausius and Mossotti's relation. A single permittivity is a mean over directions, and the single index and the reflectance follow from the mean electronic permittivity. The principal indices are listed lowest first, and the birefringence is their spread.", "Tensors have x along a and y in the plane of a and b, and a Born tensor is that of the atom at its site's listed position, with a row for each direction of the field. An element's sites are numbered in the structure's order.", "The structure's stability wasn't tested in HSE06.", "The remaining notes are on the crystal's structure and ground state.", "The gap in r²SCAN is typically 20 to 30% too narrow, by our tests."], "structure": {"cell": {"a": 5.611, "b": 5.718, "c": 5.937, "alpha": 117.49, "beta": 118.06, "gamma": 90.1}, "sites": [["Ga", "1a", 0, 0, 0], ["P", "1a", 0.2567, 0.7616, 0.5057], ["Se", "1a", 0.8854, 0.4092, 0.2509], ["S", "1a", 0.1543, 0.0935, 0.7446], ["S", "1a", 0.3552, 0.8577, 0.2605], ["S", "1a", 0.5937, 0.6569, 0.7444]], "relaxed_in": "r²SCAN", "starting_structure": "a calculated one from the Open Quantum Materials Database"}, "values": {"electronic_permittivity": 5.21, "refractive_index": 2.28, "principal_refractive_indices": [2.253, 2.266, 2.326], "birefringence": 0.073, "reflectance_below_the_gap": 0.153, "electronic_polarisability_Å3_per_formula_unit": 20.0, "electronic_permittivity_tensor": [[5.16, 0.02, 0.08], [0.02, 5.14, 0.12], [0.08, 0.12, 5.32]], "born_charges_e": [{"site": "Ga", "mean": 2.82, "tensor": [[2.77, 0.84, -0.06], [-0.94, 2.78, 0.01], [-0.01, 0.05, 2.9]]}, {"site": "P", "mean": 2.83, "tensor": [[2.78, -1.15, 0.05], [1.14, 2.82, 0.01], [-0.03, 0.06, 2.9]]}, {"site": "Se", "mean": -1.11, "tensor": [[-0.68, -0.02, 0], [-0.07, -1.54, -0.55], [0.03, -0.57, -1.11]]}, {"site": "S1", "mean": -1.54, "tensor": [[-1.87, 0.22, 0.68], [0.04, -1.12, -0.23], [0.72, -0.27, -1.62]]}, {"site": "S2", "mean": -1.52, "tensor": [[-1.11, -0.08, 0.09], [-0.22, -1.91, 0.78], [0.09, 0.75, -1.54]]}, {"site": "S3", "mean": -1.49, "tensor": [[-1.89, 0.19, -0.75], [0.04, -1.04, -0.03], [-0.79, -0.01, -1.54]]}]}, "ground_state": {"method": "r²SCAN", "program": "dft", "energy_above_hull_meV_per_atom": 3, "magnetic_order": "none"}, "run_times": {"this_property": ["HSE06 single point (6 atoms, 36 k-points): 13 s on 16 vCPUs (AMD EPYC).", "HSE06 DFPT permittivity and Born charges with their ground state (6 atoms, 36 k-points, further k-points of its own for the field's response): 64 s on 16 vCPUs (AMD EPYC).", "Together these used 21 vCPU-minutes."]}}